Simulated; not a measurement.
{"formula": "BaNi5InP2", "space_group": "P4/mmm", "property": "relaxed structure and formation energy", "method": {"name": "r²SCAN", "program": "dft", "known_error": "On compounds other than oxides and halides in our tests, it missed measured formation enthalpies by 0.06 eV per atom and volumes by 1.6% on average. Its competing phases and elements may have used any of our builds. Put on one zero, their energies agreed within 0.13 meV per atom in nine of ten, but about one magnetic run in fifty ended in another state."}, "notes": ["A learned potential took the relaxation's first steps, and DFT finished it. No distortion of lower symmetry was looked for, except any that an order of spins or orbitals brings, so the crystal may be unstable against one.", "The hull is built from a list of measured and predicted phases of these elements, in the same method. Most of those were relaxed by a learned potential and then loosely by DFT, which in a few left the potential's cell as it was.", "In our tests the cohesive energies of 22 transition metals missed by 0.4 eV per atom on average, and a compound carries its elements' errors in proportion.", "The states at the Fermi level are averaged over about 0.1 eV.", "A label such as Ni1 counts that element's sites, in the structure's order.", "Our list of phases has no other structure of this formula, so none was compared."], "structure": {"cell": {"a": 3.958, "c": 9.103}, "sites": [["Ba", "1a", 0, 0, 0], ["Ni", "1d", 0.5, 0.5, 0.5], ["Ni", "4i", 0, 0.5, 0.3147], ["In", "1b", 0, 0, 0.5], ["P", "2h", 0.5, 0.5, 0.2155]], "relaxed_in": "r²SCAN", "before_relaxation": {"source": "a calculated one, made by putting other elements into a structure from the Materials Project or the Crystallography Open Database and relaxing it with the learned potential PET-OMat", "space_group": "P4/mmm", "cell": {"a": 4.03, "c": 8.98}, "sites": [["Ba", "1a", 0, 0, 0], ["Ni", "1d", 0.5, 0.5, 0.5], ["Ni", "4i", 0, 0.5, 0.3125], ["In", "1b", 0, 0, 0.5], ["P", "2h", 0.5, 0.5, 0.216]]}}, "values": {"formation_energy_eV_per_atom": -0.591, "energy_above_hull_meV_per_atom": 11, "cohesive_energy_eV_per_atom": 4.42, "band_gap_eV": 0.0, "states_at_fermi_level_per_eV_per_atom": 0.59, "unenhanced_sommerfeld_coefficient_mJ_per_K2_per_mol_of_atoms": 1.4, "density_g_per_cm3": 7.08, "volume_Å3_per_atom": 15.84, "magnetic_order": "none", "dimensions_of_bonding": 3, "is_polar": false, "nearest_neighbours_Å": {"Ni–P": 2.18, "Ni–In": 2.6, "Ba–P": 3.42}, "neighbours": {"Ba": "8 P at 3.42 Å [BaP₈ cube]", "Ni1": "2 P at 2.59 Å, 8 Ni at 2.60 Å and 4 In at 2.80 Å", "Ni2": "2 P at 2.18 Å (131° apart), 6 Ni (2 at 2.60 and 4 at 2.80 Å) and 2 In at 2.60 Å", "In": "12 Ni (8 at 2.60 and 4 at 2.80 Å) [cuboctahedron]", "P": "5 Ni (4 at 2.18 and 1 at 2.59 Å) and 4 Ba at 3.42 Å"}, "shortest_distances_of_other_pairs_Å": {"Ba–Ni": 3.48, "Ba–Ba": 3.96, "In–In": 3.96}, "lowest_mixture_of_other_formulas": [{"formula": "BaNi9P5", "space_group": "P6_3/mmc", "share_of_atoms": 0.417, "formation_energy_eV_per_atom": -0.716, "structure_is_from": "the Materials Project"}, {"formula": "BaNiP", "space_group": "Cmce", "share_of_atoms": 0.25, "formation_energy_eV_per_atom": -1.016, "structure_is_by_analogy": true}, {"formula": "NiIn", "space_group": "P6/mmm", "share_of_atoms": 0.222, "formation_energy_eV_per_atom": -0.222, "structure_is_from": "the Materials Project"}, {"formula": "Ni", "share_of_atoms": 0.111}], "energy_above_that_mixture_meV_per_atom": 11}, "notes_on_the_results": {"notes": ["Through its 8 P, Ba shares faces with 4 Ba, and edges with 4 Ba. That count leaves out Ni and In.", "The formation energy is relative to bcc Ba, ferromagnetic fcc Ni, tetragonal In and black P (measured enthalpies usually start from red P or else from white P, which lies higher).", "No lower state came from starting with parallel or opposed spins. The first, coarse run had moments, which died in the relaxation."]}, "run_times": {"relaxation_and_ground_state": ["r²SCAN single point, 10 runs: from 10 s (9 atoms, 256 k-points, light settings) to 41 s (18 atoms, 128 k-points, spin-polarised, light settings) on 4 vCPUs (AMD EPYC), summing to 3.3 min.", "r²SCAN single point (18 atoms, 128 k-points, spin-polarised, light settings): 23 s on 16 vCPUs (AMD EPYC).", "r²SCAN relaxation, 2 runs (9 atoms, 256 k-points, spin-polarised, 6 steps): 14 to 16 s each on 16 vCPUs (AMD EPYC).", "r²SCAN single point with band energies (9 atoms, 294 k-points, bands at 160 k-points): 9 s on 16 vCPUs (AMD EPYC).", "Together these used 30 vCPU-minutes."]}}